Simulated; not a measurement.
{"material": "amorphous SiO₂/largely crystalline HfO₂ with an oxide layer of 50% Hg and 50% La", "family": "dipole layers between amorphous silica and largely crystalline hafnia", "design": {"dopant": "La", "codopant": "Hg", "share": 50}, "added_cations_1e14_per_cm2": {"Hg": 3.63, "La": 3.63}, "method": "Learned potentials made this structure. NEP89 quenched the two films, and PET-MAD relaxed them, and then, with every mass set to 25 u, melted the middle of the stack at 5000 K, held it at 3200 K for 4.5 ps, cooled it to 1400 K in 9 ps and then to 100 K, and relaxed it. r²SCAN at 500 eV (PAW, Γ point, dipole correction) then relaxed it for up to 12 steps, towards 0.12 eV/Å. Atoms tagged 0 stayed where the potentials put them, and those tagged 2 moved as one body. The undoped stacks' and crystalline oxides' values were calculated beforehand in the DFT code, with the same PAW files. A threshold shift is the vacuum step of a blank, which is the same stack with a layer of HfO₂, less this stack's.", "check_against_measurements": "This method missed its check: for six elements, differences between mean shifts were 0.32 V off, where 0.25 was allowed and predicting no change gives 0.44. That supports a large change's direction, and not its size. The other quantities are unchecked. No measured shift was compared for Hg.", "limits": "There is no silicon channel, gate metal or fixed charge, and the layer was put at the interface by hand. The potentials have no explicit long-range electrostatics. PET-MAD's energies favour large dipoles more than r²SCAN's do, so it probably exaggerates differences between layers. The slab's free faces can set its gap. The melt's height is fixed by an assumed volume for each oxide, which the added thickness mostly repeats.", "note": "This is one small glass. Its step scatters from glass to glass by 0.6 to 1.2 V, depending on the layer, so only the mean of many is a prediction. A state's shares are as the DFT code divides it among the atoms, and another division would give other shares.", "zero_of_the_shifts": "The blank only adds HfO₂ to HfO₂, which should shift nothing, yet its vacuum step lies 0.26 ± 0.05 V from that of the stack with no layer, for an unknown cause. So the zero of these shifts is unsure by about that much, and those from the blank were mostly more negative than the measured ones.", "r2SCAN": {"vacuum_step_hafnia_less_silica_eV": -0.861, "slab_gap_eV": 1.372, "highest_filled_state_shares": {"O": 0.94, "Si": 0.0, "Hf": 0.04, "Hg": 0.01, "La": 0.0}, "lowest_empty_state_shares": {"O": 0.48, "Si": 0.01, "Hf": 0.03, "Hg": 0.46, "La": 0.02}, "threshold_shift_V": -0.527, "largest_force_left_eV_per_angstrom": 1.536, "dopants": {"Hg": {"effective_coordination_number": 2.02, "oxygen_bond_angstrom": 2.035, "share_of_its_oxygens_on_Si": 0.29, "share_of_its_oxygens_on_Hf": 0.43}, "La": {"effective_coordination_number": 5.74, "oxygen_bond_angstrom": 2.464, "share_of_its_oxygens_on_Si": 0.28, "share_of_its_oxygens_on_Hf": 0.67}}, "Si_O_Si_bridges": 45, "oxygens_on_one_Si": 6, "O_O_bonds": 0}, "structure_from_the_learned_potentials": {"cell_angstrom": [10.5, 10.5, 29.0], "elements": "O O O Si O O Si Si O O O O O O Si O O Si Si O O O Si O O Si Si Si Si O O O Si Si O O O O O O O O O Si O Si O O O O O O Si Si Si O Si O Si O Si O O Si O Si Si O O O O O O O Hf O O O Hf O O O Hf O O O O Hf Hf Hf O Hf Hf Hf O Hf Hf O Hf O Hf Hf O O O Hf Hf O O O O O Hf O O O Hf O O O Hf Hf O Hf O Hf Hf O O O O O O O O O Hf O O O O O O O O Hg O O O O La O La O O Hg Hg O La La O Hg", "tags": "001010111011001110000110000011110101011110001100110011000111111100001100212122211211121222112121112111212212211112122212222121111112221122221212111111111111111111", "positions_angstrom": [[1.993, 1.491, 8.793], [4.124, 2.274, 7.396], [2.667, 8.459, 12.299], [9.264, 4.665, 5.871], [9.001, 9.011, 10.074], [5.684, 2.677, 5.364], [4.836, 9.67, 9.43], [5.134, 3.658, 12.778], [8.222, 1.027, 10.153], [8.797, 4.752, 7.426], [7.503, 8.432, 12.075], [0.962, 5.596, 9.363], [2.145, 7.383, 7.856], [10.11, 0.345, 8.548], [6.924, 4.729, 10.399], [10.088, 7.94, 12.505], [3.121, 3.789, 9.638], [0.971, 0.713, 7.785], [4.201, 2.12, 5.79], [4.209, 0.537, 5.428], [8.827, 8.846, 5.881], [4.494, 2.191, 12.39], [8.714, 10.327, 9.163], [0.707, 1.694, 6.502], [6.186, 9.282, 5.86], [2.077, 8.446, 6.623], [9.853, 7.606, 6.191], [4.667, 9.713, 6.249], [5.245, 0.836, 11.938], [5.094, 7.629, 12.21], [5.703, 3.728, 14.276], [6.421, 4.566, 8.845], [0.854, 7.152, 8.82], [2.4, 4.656, 13.163], [7.365, 2.613, 7.495], [6.236, 3.937, 11.601], [4.688, 10.034, 7.837], [3.455, 8.99, 9.882], [3.051, 6.397, 10.562], [1.08, 8.098, 10.116], [4.648, 10.138, 12.838], [10.065, 7.369, 7.817], [2.804, 2.816, 5.217], [7.881, 3.848, 8.413], [5.056, 0.514, 10.337], [8.346, 1.186, 11.792], [1.689, 9.894, 7.228], [1.978, 3.761, 7.494], [1.825, 7.803, 16.54], [6.948, 6.285, 10.784], [3.549, 8.567, 5.948], [7.71, 10.076, 7.884], [4.148, 8.611, 13.115], [2.193, 5.008, 10.294], [2.926, 2.761, 8.363], [8.186, 3.61, 5.198], [1.425, 3.113, 6.109], [5.991, 8.592, 9.858], [9.041, 8.832, 11.729], [9.184, 10.364, 12.292], [6.358, 7.725, 11.208], [2.372, 3.535, 14.349], [6.808, 1.06, 12.315], [2.586, 7.952, 10.748], [9.304, 6.249, 5.455], [7.235, 2.443, 5.873], [7.643, 9.903, 6.274], [7.726, 0.898, 5.582], [8.374, 3.954, 9.979], [3.979, 4.774, 12.698], [0.268, 4.088, 5.538], [0.856, 7.983, 5.64], [8.251, 4.865, 23.749], [9.067, 8.422, 20.237], [1.707, 3.113, 23.373], [1.669, 8.362, 19.482], [8.248, 1.366, 23.745], [0.235, 10.114, 21.988], [9.622, 8.363, 22.274], [0.779, 5.084, 16.4], [9.629, 7.983, 16.144], [0.233, 3.115, 21.986], [7.909, 6.807, 16.527], [9.416, 1.245, 20.191], [1.64, 1.363, 19.99], [2.958, 10.12, 21.79], [6.844, 8.372, 15.621], [1.707, 10.114, 23.375], [1.708, 6.612, 23.369], [6.958, 6.613, 23.377], [1.432, 0.275, 14.694], [2.773, 3.162, 19.548], [4.373, 8.365, 22.272], [2.771, 10.118, 19.589], [3.002, 8.366, 23.741], [8.068, 10.15, 19.588], [8.507, 6.522, 19.598], [3.94, 10.357, 18.014], [6.954, 3.113, 23.374], [8.734, 1.427, 15.597], [7.954, 3.205, 19.602], [0.05, 4.645, 18.114], [0.558, 1.364, 23.801], [6.037, 5.897, 16.694], [3.002, 4.863, 23.74], [9.621, 1.364, 22.274], [0.174, 1.299, 18.576], [5.81, 8.367, 23.802], [5.483, 3.112, 21.984], [6.551, 10.107, 18.215], [9.437, 10.132, 18.125], [4.19, 1.485, 20.026], [5.475, 1.328, 18.33], [2.96, 6.615, 21.786], [1.444, 2.797, 17.885], [5.486, 6.615, 21.987], [4.369, 1.363, 22.274], [0.56, 4.866, 23.799], [9.393, 2.892, 18.211], [8.209, 10.114, 21.791], [6.956, 10.114, 23.374], [9.619, 4.864, 22.274], [8.252, 8.364, 23.747], [5.453, 4.875, 18.35], [0.56, 8.361, 23.8], [2.844, 6.717, 19.716], [0.373, 8.471, 17.741], [6.909, 5.069, 19.754], [1.954, 6.063, 13.848], [10.353, 6.738, 18.656], [7.415, 7.618, 18.285], [8.208, 6.614, 21.791], [0.236, 6.613, 21.98], [5.809, 4.864, 23.799], [3.976, 3.424, 17.913], [9.46, 4.722, 20.178], [4.372, 4.863, 22.27], [5.807, 1.363, 23.8], [2.954, 3.109, 21.787], [3.0, 1.365, 23.75], [4.162, 4.848, 20.15], [8.205, 3.117, 21.79], [4.106, 8.39, 20.167], [5.488, 10.115, 21.981], [1.634, 4.436, 11.718], [7.179, 2.603, 15.055], [6.524, 3.142, 18.093], [6.962, 1.424, 19.868], [5.093, 1.34, 16.287], [3.854, 8.314, 14.645], [2.808, 5.624, 16.022], [9.14, 2.387, 12.516], [1.03, 8.297, 14.333], [1.709, 4.953, 19.399], [8.618, 5.321, 17.668], [8.971, 5.375, 14.005], [7.879, 10.103, 15.645], [1.423, 10.343, 17.874], [2.944, 1.664, 15.93], [5.063, 8.504, 17.08], [3.947, 6.485, 18.072], [0.098, 1.492, 13.753]]}, "structure_after_r2SCAN": {"cell_angstrom": [10.5, 10.5, 29.0], "elements": "O O O Si O O Si Si O O O O O O Si O O Si Si O O O Si O O Si Si Si Si O O O Si Si O O O O O O O O O Si O Si O O O O O O Si Si Si O Si O Si O Si O O Si O Si Si O O O O O O O Hf O O O Hf O O O Hf O O O O Hf Hf Hf O Hf Hf Hf O Hf Hf O Hf O Hf Hf O O O Hf Hf O O O O O Hf O O O Hf O O O Hf Hf O Hf O Hf Hf O O O O O O O O O Hf O O O O O O O O Hg O O O O La O La O O Hg Hg O La La O Hg", "tags": "001010111011001110000110000011110101011110001100110011000111111100001100212122211211121222112121112111212212211112122212222121111112221122221212111111111111111111", "positions_angstrom": [[1.993, 1.491, 8.793], [4.124, 2.274, 7.396], [2.654, 8.478, 12.235], [9.264, 4.665, 5.871], [8.951, 8.98, 10.012], [5.684, 2.677, 5.364], [4.828, 9.608, 9.395], [5.054, 3.606, 12.616], [8.169, 0.991, 10.132], [8.797, 4.752, 7.426], [7.364, 8.49, 11.976], [0.933, 5.582, 9.285], [2.145, 7.383, 7.856], [10.11, 0.345, 8.548], [6.945, 4.698, 10.382], [9.902, 7.81, 12.406], [3.162, 3.806, 9.608], [0.971, 0.713, 7.785], [4.201, 2.12, 5.79], [4.209, 0.537, 5.428], [8.827, 8.846, 5.881], [4.48, 2.088, 12.343], [8.712, 10.321, 9.132], [0.707, 1.694, 6.502], [6.186, 9.282, 5.86], [2.077, 8.446, 6.623], [9.853, 7.606, 6.191], [4.667, 9.713, 6.249], [5.275, 0.733, 11.949], [5.028, 7.537, 12.149], [5.534, 3.8, 14.142], [6.436, 4.59, 8.835], [0.854, 7.152, 8.82], [2.336, 4.643, 12.922], [7.365, 2.613, 7.495], [6.224, 3.838, 11.521], [4.688, 10.034, 7.837], [3.419, 8.995, 9.836], [3.006, 6.389, 10.513], [1.046, 8.094, 10.118], [4.678, 10.054, 12.882], [10.065, 7.369, 7.817], [2.804, 2.816, 5.217], [7.881, 3.848, 8.413], [5.143, 0.388, 10.363], [8.324, 1.138, 11.748], [1.689, 9.894, 7.228], [1.978, 3.761, 7.494], [1.644, 7.685, 16.286], [6.951, 6.236, 10.831], [3.549, 8.567, 5.948], [7.71, 10.076, 7.884], [4.12, 8.528, 13.062], [2.167, 5.001, 10.185], [2.926, 2.761, 8.363], [8.186, 3.61, 5.198], [1.425, 3.113, 6.109], [5.914, 8.441, 9.755], [8.924, 8.777, 11.646], [9.132, 10.292, 12.256], [6.287, 7.66, 11.141], [2.298, 3.545, 14.116], [6.818, 1.049, 12.365], [2.568, 7.95, 10.691], [9.304, 6.249, 5.455], [7.235, 2.443, 5.873], [7.643, 9.903, 6.274], [7.726, 0.898, 5.582], [8.381, 3.921, 9.975], [3.894, 4.692, 12.416], [0.268, 4.088, 5.538], [0.856, 7.983, 5.64], [8.275, 5.027, 23.186], [9.105, 8.577, 19.595], [1.73, 3.274, 22.81], [1.608, 8.492, 19.062], [8.272, 1.528, 23.182], [0.259, 10.275, 21.425], [9.645, 8.524, 21.711], [0.438, 4.981, 15.652], [9.53, 8.116, 15.736], [0.257, 3.276, 21.423], [7.758, 6.956, 16.02], [9.415, 1.453, 19.614], [1.63, 1.52, 19.442], [2.982, 10.282, 21.227], [6.747, 8.526, 15.131], [1.731, 10.275, 22.812], [1.731, 6.774, 22.806], [6.982, 6.775, 22.814], [1.557, 0.285, 14.338], [2.809, 3.286, 19.025], [4.397, 8.527, 21.708], [2.75, 10.273, 19.057], [3.025, 8.527, 23.178], [8.078, 10.341, 19.118], [8.445, 6.653, 19.092], [3.873, 10.701, 17.406], [6.978, 3.274, 22.811], [8.701, 1.563, 15.328], [7.988, 3.335, 19.1], [0.027, 4.773, 17.636], [0.582, 1.526, 23.238], [6.006, 5.916, 16.104], [3.026, 5.024, 23.177], [9.645, 1.525, 21.711], [0.183, 1.445, 18.022], [5.834, 8.529, 23.239], [5.507, 3.274, 21.42], [6.491, 10.2, 17.877], [9.367, 10.333, 17.572], [4.18, 1.632, 19.502], [5.53, 1.494, 17.892], [2.984, 6.777, 21.222], [1.478, 2.913, 17.322], [5.51, 6.777, 21.424], [4.392, 1.524, 21.711], [0.584, 5.028, 23.236], [9.408, 3.051, 17.641], [8.233, 10.276, 21.227], [6.98, 10.275, 22.811], [9.643, 5.026, 21.711], [8.276, 8.525, 23.184], [5.485, 4.979, 17.839], [0.584, 8.522, 23.237], [2.853, 6.894, 19.192], [0.221, 8.614, 17.416], [6.923, 5.172, 19.238], [1.957, 6.08, 13.553], [10.295, 6.8, 18.159], [7.251, 7.662, 17.781], [8.232, 6.775, 21.228], [0.26, 6.775, 21.417], [5.833, 5.025, 23.235], [4.044, 3.473, 17.391], [9.482, 4.853, 19.588], [4.396, 5.025, 21.706], [5.831, 1.525, 23.237], [2.978, 3.271, 21.224], [3.024, 1.527, 23.186], [4.154, 4.976, 19.582], [8.229, 3.279, 21.227], [4.106, 8.586, 19.512], [5.512, 10.276, 21.418], [1.508, 4.378, 11.551], [7.039, 2.7, 14.911], [6.599, 3.272, 17.551], [6.948, 1.603, 19.396], [5.436, 1.405, 15.777], [3.806, 8.148, 14.574], [2.805, 5.76, 15.696], [9.219, 2.346, 12.356], [0.902, 8.287, 14.082], [1.79, 5.144, 18.642], [8.605, 5.476, 17.096], [9.461, 3.932, 14.854], [7.811, 10.232, 15.195], [1.378, 10.41, 17.405], [3.073, 1.693, 15.512], [5.041, 8.67, 16.781], [4.025, 6.613, 17.578], [0.275, 1.423, 13.354]]}, "run_times": ["melt and quench of 2 cells with the learned potential PET-MAD, 64 runs (162 atoms): 2,483 to 5,645 s each on 4 vCPUs (AMD EPYC, Intel Xeon).", "r²SCAN relaxation, 117 runs (162 atoms): 129 to 1,489 s each on 16 vCPUs (AMD EPYC, Intel Xeon).", "HSE06 single point, 3 runs (162 atoms): 426 to 849 s each on 16 vCPUs (AMD EPYC, Intel Xeon)."]}